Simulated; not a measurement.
{"formula": "LaRh2In5", "space_group": "Immm", "property": "optical response and colour of a metal", "method": {"name": "r²SCAN", "program": "dft", "known_error": "In our tests on 21 metals, its reflectance near 633 nm missed the measured one by 4 percentage points in the median, but by 19 to 28 in copper, TiN and AuAl₂, and in an earlier test by 38 in VN."}, "notes": ["The spectrum is that of independent particles, without local fields or spin–orbit coupling. The free electrons' damping isn't calculated, but taken as 0.1 eV. The transitions between bands are smeared by 0.1 eV, and their lifetimes, which would smooth peaks and dips, are left out.", "A reflectance is a flat surface's at normal incidence, and the colour is that of its mirror reflection in daylight. They and ε are means over polarisations. The film is free-standing and has that mean ε, and the sunlight is AM1.5G. The sphere is far smaller than the wavelength, and a value for a range is a mean over photon energy.", "r²SCAN misplaces the f levels of La, so the transitions from or to them are unreliable.", "The lowest plasmon is taken as the first energy at which ε₁ rises through zero with an ε₂ under 2, or under 5 if that zero is sharp. The strongest peak of energy loss can lie far higher. Over 8 eV ε₁ often grazes zero, so the plasmon can be many eV wide, and another zero could have counted. Its energy hasn't been tested against measurement."], "structure": {"cell": {"a": 4.294, "b": 7.96, "c": 10.565}, "sites": [["La", "2a", 0, 0, 0], ["Rh", "4j", 0.5, 0, 0.2534], ["In", "2d", 0.5, 0, 0.5], ["In", "8l", 0, 0.1941, 0.3456]], "relaxed_in": "r²SCAN", "starting_structure": "a calculated one from the Alexandria database"}, "values": {"unscreened_plasma_energy_of_free_electrons_eV": 4.26, "least_unscreened_plasma_energy_over_polarisations_eV": 3.54, "polarisation_of_plasmon_and_onset": "along a", "lowest_plasmon_eV": 12.07, "interband_onset_eV": null, "reflectance_percent": {"450 nm": 49, "550 nm": 49, "633 nm": 55, "650 nm": 56}, "permittivity_at_633_nm": {"ε1": -3.4, "ε2": 16}, "interband_ε2": {"0.5 eV": 49, "0.75 eV": 48, "1 eV": 37, "1.25 eV": 27, "1.5 eV": 23, "2 eV": 15, "3 eV": 14, "5 eV": 9.5}, "plasmonic_quality_−ε1/ε2_at_633_nm": 0.22, "colour_CIELAB": {"L*": 76, "a*": 3, "b*": 1, "C*": 3}, "sunlight_absorbed_by_an_opaque_piece_percent": 41, "daylight_through_a_10_nm_film_percent": 29, "width_of_hyperbolic_range_eV": 0.0, "absorption_of_a_small_sphere_in_water_um2_per_um3": {"400 to 700 nm": 17, "700 to 1350 nm": 5.5}, "mean_interband_ε2_from_800_to_2500_nm": 36}, "ground_state": {"method": "r²SCAN", "program": "dft", "energy_above_hull_meV_per_atom": 51, "magnetic_order": "none"}, "notes_on_the_results": {"notes": ["The free electrons' plasma energy is 4.26 eV (4.7 along a, 3.5 along b and 4.5 along c). The plasmon is given for light polarised along a, where the crystal conducts best. That polarisation's ε₁ first rises through zero at 2.28 eV, but with an ε₂ of 12 that is too damped to count as a plasmon. The lowest zero that is sharp, or has little loss, is the plasmon at 12.07 eV.", "For light polarised along a, the ε₂ of the transitions between bands is already over 1 at 0.3 eV, the lowest energy that is looked at, so no onset is given. A clear window, in which it stays under 1 just above the plasmon, is looked for only where the plasmon lies under 5 eV.", "At 633 nm, depending on the polarisation, it reflects 56% along a, 51% along b and 57% along c, a contrast of 6 points.", "The absorption of a small sphere of it in water has no strong, clear peak between 0.5 and 5 eV, but rises to 55 μm² per μm³ by 5 eV. The sphere's plasmon needs ε₁ near −3.5 and a small ε₂.", "From 2.03 eV to 3.31 eV, ε₁ is negative for one polarisation and positive for another, and that is the widest of several such stretches. But to count as hyperbolic it has to be larger in size than ε₂ in both, and no such range is 0.05 eV wide. Within that stretch it comes nearest at 2.63 eV, where ε is 2.1 + 16i along a, −2.3 + 17i along b and −0.69 + 12i along c."]}, "run_times": {"this_property": ["r²SCAN single point with independent-particle optics (8 atoms, 320 k-points, 80-point k-mesh for the optics, 131 bands, k·p interpolation between the k-points): 77 s on 4 vCPUs (AMD EPYC)."]}}